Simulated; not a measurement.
{"formula": "PdPtIn2", "space_group": "Fm-3m", "property": "Bader charges", "method": {"name": "r²SCAN, with Bader's analysis of the density", "program": "our DFT code", "known_error": "In our tests on over 100 crystals, our DFT code's and VASP's mean charges of an element differed by 0.01 e in the median, and by about 0.3 e at most, in perchlorates, where our DFT code's match a calculation with all the electrons."}, "notes": ["A Bader charge is not an oxidation state: in a salt it's usually smaller, and in an alloy it also counts how the atoms share the space.", "Our own script averages the atoms' charges, and gives any maximum of the density on a bond between two like atoms of a non-metal or metalloid to those atoms.", "Electrons between the atoms, as in an electride, count as an atom's unless the density has a maximum there.", "The values leave out spin–orbit coupling."], "structure": {"cell": {"a": 6.549}, "sites": [["Pd", "4a", 0, 0, 0], ["Pt", "4b", 0.5, 0.5, 0.5], ["In", "8c", 0.25, 0.25, 0.25]], "relaxed_in": "r²SCAN", "starting_structure": "a calculated one from the Alexandria database"}, "values": {"mean_charges_e": {"Pd": -0.49, "Pt": -1.08, "In": 0.78}, "mean_basin_volumes_Å3": {"Pd": 17.9, "Pt": 21.5, "In": 15.4}}, "ground_state": {"method": "r²SCAN", "program": "our DFT code", "energy_above_hull_meV_per_atom": 60, "magnetic_order": "none"}, "run_times": {"this_property": ["Our DFT code, r²SCAN single point with Bader charges (4 atoms, 14×14×14 k-mesh): 9 s on 4 vCPUs (AMD EPYC)."]}}